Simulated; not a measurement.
{"formula": "NiPd2Pt6", "space_group": "C2/m", "property": "magnetocrystalline anisotropy and orbital moments", "method": {"name": "r²SCAN with spin–orbit coupling, in the projected form, by second variation, summed by tetrahedra", "program": "dft", "known_error": "On 20 ferromagnetic metals in our tests, given their measured structures and orders, it had the measured easy direction for 16 and the anisotropy constant within a factor of two for 10, but another order can reverse its sign. r²SCAN has no unique form for spins that can tilt. On 60 random magnets with small cells, in the DFT code but with smearing, older PAW data and coarser k-meshes, the spin–orbit part in its multicollinear form, which we trust less, differed from the projected form's by a median of 21%, and had the other sign for 6. In the projected form, second variation came within 10% of self-consistent runs for 56 of the 58 of those that had both."}, "notes": ["With so heavy an element, second variation can be a third off a self-consistent result.", "The anisotropy is for 0 K, and includes the dipolar energy. We haven't tested the orbital moments against measurements.", "An element's sites are numbered as they come in the structure.", "The remaining notes are on the crystal's structure and ground state.", "r²SCAN can give a metal moments that are too large, or that the real one lacks, and can choose the wrong order."], "caution": "Some of these results are doubtful; see the notes after them.", "structure": {"cell": {"a": 8.756, "b": 3.887, "c": 8.259, "beta": 108.44}, "sites": [["Ni", "2a", 0, 0, 0], ["Pd", "4i", 0.3342, 0, 0.446], ["Pt", "4i", 0.0046, 0, 0.6766], ["Pt", "4i", 0.3271, 0, 0.1095], ["Pt", "4i", 0.3428, 0, 0.7849]], "relaxed_in": "r²SCAN", "starting_structure": "a calculated one from the Alexandria database"}, "values": {"anisotropy_constant_MJ_per_m3": 0.07, "anisotropy_energy_meV_per_magnetic_atom": 0.058, "hard_axis": "[1 0 0.31]", "direction_is_clear_of_the_k_point_error": false, "spin_magnetisation_T": 0.27, "orbital_moments_μB": {"spins along [0.02 0 1]": {"Ni": 0.018, "Pd": 0.004, "Pt1": 0.05, "Pt2": 0.066, "Pt3": 0.072}, "spins along b": {"Ni": -0.003, "Pd": -0.005, "Pt1": 0.082, "Pt2": 0.067, "Pt3": 0.084}}}, "ground_state": {"method": "r²SCAN", "program": "dft", "energy_above_hull_meV_per_atom": 13, "magnetic_order": "ferromagnetic"}, "notes_on_the_results": {"notes": ["Spin–orbit coupling is added to the collinear state by second variation. In r²SCAN the spin moments within atomic spheres are Ni 1.19, Pd 0.19, Pt1 0.28, Pt2 0.26, Pt3 0.33 μB. The magnetic atoms are taken to be those of Ni.", "The easiest direction comes out as [0.02 0 1]. Spins along b cost 0.058 meV per magnetic atom more, and along [1 0 0.31], the hardest, 2.841. The barrier between the first two is K = 0.070 MJ/m³, to within about 0.165 from the k-points and how they are summed. K is too near its error, so which direction is easier isn't settled.", "In meV per magnetic atom, the energy along b less that along [0.02 0 1] is made of +0.335 from spin–orbit coupling in second variation with smearing, −0.274 from removing the smearing and −0.003 from the dipolar fields between the atoms (without a sample's shape). Half the change in each element's spin–orbit energy is Ni +0.328, Pd −0.004, Pt −0.050. That splits what two elements cause together equally between them, and would add up to the first part if second order were exact. The shares leave out what removing the smearing adds, so they are at best a rough guide to which element causes the anisotropy.", "Orbital moments are means over a site's atoms, projected on orthogonalised (Löwdin) atomic orbitals, in second variation, and positive where parallel to the atom's spin.", "The anisotropy field 2|K|/M would be 0.64 T and the hardness 1.08, but no field, magnetic hardness or energy product is given as a value, since K's sign isn't settled.", "The dipolar part is summed over the spin density of the run without spin–orbit coupling. It leaves out each atom's field on itself, taking an atom to be all the points that lie nearest to it.", "In its projected form, r²SCAN sees the spin density only along the direction that is being tested, so a tilt of the spins away from that direction has no exchange field.", "The finest k-mesh has 8,100 points. The directions' energies are summed on it by tetrahedra, which have no smearing but converge more slowly with the k-mesh. The density, the spin and orbital moments and the elements' shares have a Gaussian smearing of 0.1 eV. The PAW data and the cutoff, of 627 eV, are the defaults of the DFT code."]}, "run_times": {"this_property": ["r²SCAN single point (9 atoms, 300 k-points, spin-polarised): 45 s on 8 vCPUs (Intel Xeon).", "NumPy and SciPy, dipolar sum over the spin density: 6 s on 8 vCPUs (Intel Xeon).", "r²SCAN single point with force-theorem magnetic anisotropy, continued from the converged state, 3 runs (9 atoms, 300 k-points, spin-polarised): from 93 s to 14 min (8,100-point k-mesh for the non-self-consistent bands) on 8 vCPUs (Intel Xeon), summing to 22 min.", "Together these used 3.0 vCPU-hours."]}}